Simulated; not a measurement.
{"film": "Mo", "face": "Mo(321)", "precursor": "MoCp(CO)2(NO)", "co_reactants": ["O2"], "abbreviations": {"CpH": "cyclopentadiene, C5H6", "Cp": "cyclopentadienyl, C5H5"}, "about": "A calculated cycle of thermal atomic layer deposition (ALD), in growth on one face of the film itself, so it says nothing of nucleation on another material. Its values are calculated, and use a measurement only where they say so. The precursor and the process may never have been tried, and volatility wasn't calculated. * marks an adsorbed species, (g) a gas and (s) a solid. Formulas show which atoms are joined, and no multiple bonds.", "caveat": "In rev-vdW-DF2's tests of this slab with Cl, CO and an adatom, a finer k-mesh than the energies' moved an energy of adsorption by up to 0.02 eV (0.9%), a wider cell (where the site was the same) by 0.010 eV (0.5%), and more held layers by 0.007 eV (0.4%), where the percentages are of those energies' mean size.", "series": ["Thermal ALD on Mo(321) with O2, in which the metal's precursor changes", "Thermal ALD on Mo(321) from MoCp(CO)2(NO), in which the co-reactant changes", "Thermal ALD from MoCp(CO)2(NO) and O2, in which the film or its face changes"], "conditions": "MoCp(CO)2(NO) at 10 Pa for 2 s, then O2 at 100 Pa for 10 s, each followed by 5 s in vacuum.", "method": {"slab": "The slab was cut from the crystal at rev-vdW-DF2's lattice (a = 3.149 Å), and is 8.2 Å thick, with its lowest 45% of atoms held. It has narrow (110) terraces, between close-packed steps.", "dft": "Plane-wave PAW DFT in our DFT code. Each adsorbed fragment and each step was calculated alone on a slab about 11 to 14 Å wide. Learned potentials proposed poses and paths, and rev-vdW-DF2 gave the structures and the adsorbates' harmonic vibrations. r²SCAN+rVV10, optB88-vdW and RPBE are single points on those. optB88-vdW is close kin to rev-vdW-DF2, so their agreement shows little. RPBE has no dispersion, and can leave a molecule unbound on those structures, which acts as a false barrier to its landing, so its kinetics means little for bulky precursors.", "network": "The steps were listed by rule: the loss of each ligand, the scissions of small fragments, chosen transfers of H and of ligands, and the ways to volatile products. A step outside that list may be faster. A metal complex or silane that any of our cycles doses is taken only in the pose in which it lands, even where a step makes it on the face. Some have a form that is lower by 0.2 to about 2 eV, so such a step can be far too slow. A larger ligand breaks down only by the one or two routes that a rough search with the learned potential PET-MAD found easiest, and takes H in one order. That choice matters: for one Ru precursor, adding other cycles' carbon fragments cut the growth 7 to 600 times, and the precursor's own deposition thousands of times.", "rates": "Harmonic transition-state theory, on the adsorbates' own modes less a saddle's lowest, with those under 50 cm⁻¹ raised to that, and ideal gases with their full entropy. There's no tunnelling, and equivalent paths count once. Diffusion and a molecule's landing in its adsorbed state are assumed to have no barrier. An atom joins or leaves a solid, with no barrier, as a bare adatom. On a flat face a lone one usually lies well above the solid, so the last ligand may leave more easily at a real step or island. A metal atom can also do so with one of the face's O, as at a kink, and in a further run with one halogen. Either can give etching, which may or may not be real. Where DFT's layers of a compound film's own elements, or of Al or Zn, gather into islands, atoms also pass straight between those and the solids, which can speed etching as well as growth, though a step's values are a lone adatom's. Other atoms first have to leave theirs.", "simulation": "Our own mean-field rate equations, with 15 sites a nm² and nothing fitted to measurements, ran from the clean face for up to 100 cycles. Residues can go on building up for thousands, so even a growth that isn't marked as still changing may later fall, or stop. By-products never return, one with a metal, Si or B but no C or H leaves no faster than its vapour pressure in that functional allows (where it isn't also a reactant, and the calculated solids and 100 Pa of O2 can make it up; RPBE's is often many powers of ten above the others', and can give false etching), and the face keeps its structure. In a cycle, residues stay on top and block the face, and a solid that their chemical potentials favour is only noted. The precursor was also run by itself, on the steps that all its cycles on this face share, and once more with its metal's carbides, nitrides, oxides and phosphides free to grow and one atomic layer of the film within reach. Any carbon of its own can also become graphite, with no barrier, in a third such run, and in no other. In those three its own O, and its N except on a nitride, are crowded as its other fragments are. No other solid has a surface of its own, so the model can miss the growth of an oxide that ends a real window. The cycles ended sooner only where they repeated exactly, or were very slow to integrate. Any others are marked as still changing if their deposit varied by over 5% plus 0.005 atoms a nm² in the last 30, unless they swing. A swing's mean can depend on the time steps. Bare foreign adatoms that are under 1e-20 a site name no solid, unless the face also holds islands of them, or bare carbon chains.", "crowding": "A fragment's binding weakens as in DFT's layers of it, or of one with the same two or more atoms other than H, and steeply beyond the densest, which a small cell can make too sharp for a large ligand. Any other, and NH3, is raised by the layer's spreading pressure times its van der Waals footprint, and if it's volatile by at most its binding. Any attraction in DFT's layers is left out, unless single atoms gather into islands. A gas with a calculated vapour pressure counts as volatile above 1e-4 Pa, a sharp switch that can itself start or stop the growth. Only this cycle's own layers lend their curves, so another cycle on this face may crowd the same fragment differently. A molecule that may lie on top of the layer takes almost no room, so one that evaporates slowly can pile up past a layer. A metal complex's saddle is raised as its reactants are, and any other by the mean of its two sides. There are no hydrogen bonds between unlike species, so NH3 and H2O are hindered too much. In 5678 of our rev-vdW-DF2 calculations of a fragment or a saddle in a layer of another, made after this rule was chosen, the mean rise was 0.52 eV, and 0.80 eV by this rule, whose mean error was 0.50 eV (77% of the rises' mean size). 40% of those layers were of O, CO, Cl or F, and 75% on pure metals. A full layer can jam, since a step's products need their whole size in it, which can give a false lack of growth. Growth can be very sensitive to those sizes: making one residue 7% smaller cut one cycle's a hundredfold, and giving fragments that differ only in H their own sizes, in place of one, moved some onsets by over 200 K, in several functionals alike. The model also assumes that H crowds only H, that bare metal atoms crowd only each other, that a co-reactant's own O, N, halogen, Si, B, Al or Zn species crowd only each other (but for O beside a halide or oxide precursor), and that all the rest crowd each other. In DFT's layers those groups do crowd each other. The assumption stands in for a real layer's defects and for reactions on top of it, so the groups' amounts can add up to more than a real face holds. One further run has a single group. Where a layer was calculated in two cells, and its lone fragment binds more strongly in the wider one than in the narrower, that gain is left out, as is any smaller repulsion."}, "checks_against_measurements": ["This model missed our pass mark against published processes (70% of each outcome right, and temperatures within 50 K, better than guessing their median and 75% in order). So did an earlier version, whose cases guided its changes. It ran at its own doses, on flat faces, and is fitted to no case, but wasn't built blind to any. Growth counted, self-limited or not, at any temperature that the paper tried, unless one foreign solid stayed favoured. The figures are rev-vdW-DF2's. Its new cases are too few for a pass. Of 6 processes that grew the metal, it grew it in 3, but all of those are just old cases with one more dose. In 6 that grew an oxide or a nitride, it grew no metal, but nothing else either. For 7 precursors, its temperatures of decomposition were a mean 219 K from the published ones (42% of the absolute temperature; +162 K with its sign), or 120 K (23%; +40 K) if their carbon can become graphite, against 85 K for guessing their median. Many of the published ones are only upper bounds, and one is disputed. On the old cases, which are no test of the changes, it grew the metal in 19 of the 24 that did (RPBE in 4, and rev-vdW-DF2 in 2 if every adsorbate crowds every other), and wrongly in 3 of the 11 that didn't. It was off by 78 K (16%; +58 K) in 18 lowest reported temperatures of growth, against 47 K for guessing, and by 267 K (50%; +255 K) in 8 of decomposition, or 126 K (24%; +37 K) with graphite, against 86 K. Temperatures outside 50 to 650 °C count as those ends, and without graphite 9 of the 15 precursors didn't decompose below 650 °C. Most of the processes that grew the metal burn the ligands of Ru, Rh or Ir, and none confirms the model's growth from a chloride, or of a silicide or an aluminide.", "The model also missed our pass mark on published processes for Co, Cu, Ni, Pt, W and four nitrides, with no silicide or aluminide among them. They were listed beforehand, but the model was then changed after runs on closely related cycles, and a few weren't calculated. In rev-vdW-DF2 it grew the metal in 13 of 15 that did (7 if every adsorbate crowds every other, and 4 in RPBE), though two of those were only a Cu precursor's own decomposition. The count stayed at 13 until more of nitrogen's steps were added, which made it 14, but that came after these results had been seen, so the gain is no test. It grew the metal in just 2 of 12 more that had been set aside as poorer tests. It grew a conducting nitride in 2 of 10 that did, and only from 450 °C. Of 28 that gave an oxide, another nitride or nothing, it wrongly grew the conductor in 11 (4 with that crowding), and nothing in 14. With O₂ or O₃ as the only co-reactant, all 12 processes of Co, Cu, Ni and W really gave oxides, but it gave the metal in 7. It was off by a mean 122 K (23% of the absolute temperature; +89 K with its sign) in 11 lowest reported temperatures of growth, most of all on the nitrides, against 79 K for guessing their median. In 11 temperatures of decomposition, many only bounds and none on Cu or Ni, it was off by 264 K (51%; +264 K), or 135 K (26%; +84 K) with graphite, against 66 K. Those figures count as 650 °C the 2 that didn't grow below that, and the 7 that didn't decompose (1 with graphite).", "Against the tabulated enthalpies of 26 whole reactions of 12 precursors (halides, carbonyls and RuO₄), for each molecule of precursor, the mean absolute error was 1.57 eV (47% of the mean size) in rev-vdW-DF2, 1.59 (47%) in r²SCAN+rVV10, 1.94 (57%) in optB88-vdW and 1.76 (52%) in RPBE. Every one was too far uphill in every method, so the methods' spread doesn't show this error. VASP repeated three of them in all but RPBE, and was a further 0.05 to 0.36 eV uphill (2% to 13% of the error). In rev-vdW-DF2, 93 differences between them of over 0.3 eV (5.1 on average) were 15% off, and 95% had the right sign. So rev-vdW-DF2 missed our pass mark (0.5 eV and 15%). For 3 that burn two precursors' ligands, the mean absolute error was 5.53 eV (8.9% of the mean size) in rev-vdW-DF2, 4.46 (7.1%) in r²SCAN+rVV10, 5.67 (9.1%) in optB88-vdW and 4.88 (7.8%) in RPBE. So rev-vdW-DF2 missed our pass mark (the same).", "Against 15 barriers of small molecules on Ru, Rh, Ir and NiAl, derived from measurements (three are those of functionals that match molecular beams, one of them RPBE), the mean absolute error was 0.41 eV (46% of the mean size) in rev-vdW-DF2, 0.50 (55%) in r²SCAN+rVV10, 0.35 (39%) in optB88-vdW and 0.16 (18%) in RPBE. On average rev-vdW-DF2 put the 7 from the gas 0.56 eV (77%) too low, the 5 splittings on the surface 0.29 eV (31%) too low and the 3 recombinations 0.28 eV (22%) too high. In rev-vdW-DF2, 29 differences between them of over 0.2 eV (0.87 on average) were 58% off, and 86% had the right sign. So rev-vdW-DF2 missed our pass mark (0.2 eV and 25%, with differences under 50% off and 85% right in sign). RPBE met it. Trends between faces are barely tested. No measured case had a halogen, a precursor or a large ligand, or was on Mo or a silicide.", "Against 9 binding energies of H, O and small molecules on Ru, Rh and Ir, derived from measurements, the mean absolute error was 0.33 eV (29% of the mean size) in rev-vdW-DF2, 0.49 (43%) in r²SCAN+rVV10, 0.33 (29%) in optB88-vdW and 0.29 (25%) in RPBE. In rev-vdW-DF2, all of them were too strong. RPBE's error is mostly that of NH₃ and two alkanes, which it binds too weakly or not at all. In rev-vdW-DF2, 7 differences between them of over 0.2 eV (0.61 on average) were 25% off, and 100% had the right sign. So rev-vdW-DF2 missed our pass mark (0.2 eV and 25%, with differences under 50% off and 85% right in sign). Trends between faces are barely tested. No measured case had a halogen, a precursor or a large ligand, or was on Mo or a compound."], "this_network": {"fragments": 84, "steps": {"with a saddle": 140, "with no saddle on their lowest proposed path": 3, "with an estimated top": 6}, "layers": 19}, "how_steps_are_given": "Each functional's list is the reaction energy and the barrier (electronic, in eV), and log10 of the rate constant per second at 200, 300 and 400 °C. All are for the bare face, and count from reactants that lie apart, so crowding changes them. A rate is the constant times each reactant's coverage, and a landing's is for one site at its dose's pressure. The bonds and the prefactor are rev-vdW-DF2's, and the prefactor goes with the electronic barrier at 300 °C. The lists of fastest steps rank only scissions, chosen transfers and desorption, and not additions or most other reverse steps, which may be faster.", "cycle": {"simulation": "rev-vdW-DF2's at 350 °C", "outcome": "self-limited growth", "its last cycle's balance for each Mo atom, to two figures, without traces but with side reactions, which an endless supply of gas can make huge": "MoCp(CO)2(NO)(g) + 3.3 O2(g) → Mo(s) + 3 CO2(g) + 0.37 HCN(g) + 3.6 CO(g) + 2.3 H2(g) + 0.32 N2(g)", "route": "One closed route along that cycle's net flows, for one unit of Mo. Others run beside it, so its net reaction needn't be the balance.", "net": {"reaction": "MoCp(CO)2(NO)(g) + 2 O2(g) → Mo(s) + 7 CO(g) + 5/2 H2(g) + 1/2 N2(g)", "electronic energy, and free energy at 200, 300 and 400 °C with each gas at 1 bar, in eV": {"rev-vdW-DF2": [-1.37, -7.06, -8.07, -9.08], "r²SCAN+rVV10": [-0.89, -6.57, -7.58, -8.6], "optB88-vdW": [-1.77, -7.45, -8.46, -9.48], "RPBE": [-2.1, -7.79, -8.8, -9.81]}, "agreement": "The functionals agree on the sign at 300 °C, where they differ by up to 1.22 eV, or 15% of its mean size.", "by_other_methods": {"about": "Enthalpy at 298 K, partly from measurement. The gases and the solid's free atoms are in each method, in Gaussians, with rev-vdW-DF2's vibrations. The atoms condense by their elements' measured enthalpies of sublimation (CRC Handbook, 2000), and a compound forms from its elements in rev-vdW-DF2. It has no spin–orbit coupling, whose lowering of a heavy atom would put deposition further downhill. No rate or simulation uses it. Against the tabulated enthalpies of 12 reductions of gaseous halides and oxides by H₂, the mean absolute error was 0.46 eV (20% of the mean size) in ωB97M-V, 0.55 (23%) in ωB97M(2) and 0.35 (15%) in CCSD(T). So ωB97M-V missed our pass mark (0.5 eV and 15%). On the 26 reactions by which the slabs' methods were checked, the mean absolute error was 0.72 eV (21% of the mean size) in ωB97M-V, 0.85 (25%) in ωB97M(2) and 0.32 (9.4%) in CCSD(T). On the 3 that burn ligands, the mean absolute error was 1.68 eV (2.7% of the mean size) in ωB97M-V, 1.68 (2.7%) in ωB97M(2) and 0.32 (2.1%) in CCSD(T) (on the 1 that gave a value). No scored case had Rh or Ir.", "enthalpy_at_25_°C_eV": {"CCSD(T)": -5.95, "ωB97M-V": -6.21, "ωB97M(2)": -5.22}}}, "doses": [{"dose": "MoCp(CO)2(NO)", "sum": "MoCp(CO)2(NO)(g) + 4 O* → Mo(s) + 7 CO(g) + 5/2 H2(g) + 1/2 N2(g)", "steps": [{"step": "MoCp(CO)2(NO)(g) → MoCp(CO)2(NO)*", "rev-vdW-DF2": [-6.31, 0.0, 3.7, 3.7, 3.6], "r²SCAN+rVV10": [-7.08, 0.0, 3.7, 3.7, 3.6], "optB88-vdW": [-6.07, 0.0, 3.7, 3.7, 3.6], "RPBE": [-3.28, 0.0, 3.7, 3.7, 3.6]}, {"step": "MoCp(CO)2(NO)* → MoCp(CO)(NO)* + CO*", "rev-vdW-DF2": [-0.23, 0.49, 8.0, 8.9, 9.5], "r²SCAN+rVV10": [-0.27, 0.58, 7.1, 8.1, 8.9], "optB88-vdW": [-0.18, 0.49, 8.0, 8.9, 9.6], "RPBE": [-0.33, 0.47, 8.2, 9.1, 9.7], "bonds_at_the_saddle": "Mo–C 2.65 Å", "log10_prefactor": 13.2}, {"step": "MoCp(CO)(NO)* → MoCp(CO)* + NO*", "rev-vdW-DF2": [-0.29, 0.48, 8.0, 8.9, 9.5], "r²SCAN+rVV10": [-0.33, 0.46, 8.2, 9.0, 9.6], "optB88-vdW": [-0.28, 0.46, 8.2, 9.0, 9.6], "RPBE": [-0.56, 0.34, 9.4, 10.1, 10.5], "bonds_at_the_saddle": "Mo–N 2.73 Å", "log10_prefactor": 13.1}, {"step": "MoCp(CO)* → Mo(Cp)* + CO*", "rev-vdW-DF2": [0.47, 0.77, 6.1, 7.2, 8.0], "r²SCAN+rVV10": [0.53, 0.83, 5.4, 6.6, 7.5], "optB88-vdW": [0.65, 0.95, 4.2, 5.6, 6.7], "RPBE": [0.91, 1.31, 0.3, 2.4, 3.9], "bonds_at_the_saddle": "Mo–C 2.83 Å", "log10_prefactor": 13.9}, {"step": "Mo(Cp)* → Mo(cyclo[CCHCHCHCH])* + H*", "rev-vdW-DF2": [-0.52, 0.48, 9.5, 10.2, 10.7], "r²SCAN+rVV10": [-0.58, 0.54, 8.8, 9.7, 10.2], "optB88-vdW": [-0.55, 0.51, 9.2, 9.9, 10.5], "RPBE": [-0.54, 0.54, 8.9, 9.7, 10.3], "bonds_at_the_saddle": "C–H 1.61 Å", "log10_prefactor": 14.4}, {"step": "Mo(cyclo[CCHCHCHCH])* → Mo* + cyclo[CCHCHCHCH]*", "rev-vdW-DF2": [0.09, 0.52, 6.5, 7.6, 8.4], "r²SCAN+rVV10": [0.08, 0.54, 6.3, 7.5, 8.3], "optB88-vdW": [-0.08, 0.36, 8.2, 9.0, 9.6], "RPBE": [-0.39, 0.11, 10.9, 11.3, 11.5], "bonds_at_the_saddle": "Mo–C 2.69 Å", "log10_prefactor": 12.2}, {"step": "cyclo[CCHCHCHCH]* → CHCHCHCHC*", "rev-vdW-DF2": [-0.5, 1.06, 3.4, 5.1, 6.3], "r²SCAN+rVV10": [-0.57, 1.11, 2.9, 4.7, 6.0], "optB88-vdW": [-0.32, 1.24, 1.4, 3.5, 4.9], "RPBE": [0.07, 1.59, -2.3, 0.4, 2.3], "bonds_at_the_saddle": "C–C 1.92 Å", "log10_prefactor": 14.4}, {"step": "CHCHCHCHC* → CHCHC* + C2H2*", "rev-vdW-DF2": [-0.55, 0.79, 5.2, 6.6, 7.6], "r²SCAN+rVV10": [-0.65, 0.81, 5.0, 6.4, 7.4], "optB88-vdW": [-0.61, 0.78, 5.3, 6.7, 7.6], "RPBE": [-0.88, 0.73, 5.9, 7.2, 8.1], "bonds_at_the_saddle": "C–C 1.94 Å", "log10_prefactor": 13.6}, {"step": "CHCHC* → CHC* + CH*", "rev-vdW-DF2": [-0.34, 0.89, 4.5, 6.1, 7.2], "r²SCAN+rVV10": [-0.42, 0.95, 3.9, 5.5, 6.7], "optB88-vdW": [-0.24, 1.05, 2.9, 4.7, 6.0], "RPBE": [-0.14, 1.14, 2.0, 3.9, 5.4], "bonds_at_the_saddle": "C–C 1.87 Å", "log10_prefactor": 13.9}, {"step": "C2H2* → CHC* + H*", "rev-vdW-DF2": [-0.31, 0.71, 7.3, 8.4, 9.2], "r²SCAN+rVV10": [-0.37, 0.75, 6.9, 8.1, 8.9], "optB88-vdW": [-0.28, 0.79, 6.4, 7.7, 8.6], "RPBE": [-0.19, 0.89, 5.4, 6.8, 7.9], "bonds_at_the_saddle": "C–H 1.55 Å", "log10_prefactor": 14.6}, {"step": "CHC* → C2* + H*", "times": "2", "rev-vdW-DF2": [-0.21, 0.73, 6.6, 7.7, 8.6], "r²SCAN+rVV10": [-0.31, 0.73, 6.5, 7.7, 8.5], "optB88-vdW": [-0.24, 0.76, 6.2, 7.4, 8.3], "RPBE": [-0.24, 0.77, 6.1, 7.3, 8.2], "bonds_at_the_saddle": "C–H 1.43 Å", "log10_prefactor": 14.1}, {"step": "NO* → N* + O*", "note": "Its lowest proposed path had no saddle. Any further barrier is the height of a pose on that path over the lowest one.", "rev-vdW-DF2": [-3.27, 0.0, 13.0, 13.1, 13.1], "r²SCAN+rVV10": [-3.51, 0.0, 13.0, 13.1, 13.1], "optB88-vdW": [-3.3, 0.0, 13.0, 13.1, 13.1], "RPBE": [-3.1, 0.0, 12.9, 12.9, 12.9], "log10_prefactor": 13.1}, {"step": "C2* + O* → CCO*", "times": "2", "rev-vdW-DF2": [1.62, 1.89, -7.2, -3.7, -1.3], "r²SCAN+rVV10": [1.78, 2.08, -9.2, -5.4, -2.7], "optB88-vdW": [1.64, 1.9, -7.4, -3.8, -1.4], "RPBE": [1.56, 1.85, -6.9, -3.4, -1.0], "bonds_at_the_saddle": "C–O 1.71 Å", "log10_prefactor": 12.9}, {"step": "CCO* → CO* + C*", "times": "2", "rev-vdW-DF2": [0.04, 0.85, 4.3, 5.8, 6.9], "r²SCAN+rVV10": [0.06, 0.98, 2.9, 4.7, 6.0], "optB88-vdW": [0.04, 0.85, 4.3, 5.8, 6.9], "RPBE": [0.0, 0.85, 4.3, 5.9, 6.9], "bonds_at_the_saddle": "C–C 1.98 Å", "log10_prefactor": 13.3}, {"step": "CH* → C* + H*", "rev-vdW-DF2": [-0.18, 0.76, 6.0, 7.2, 8.1], "r²SCAN+rVV10": [-0.26, 0.78, 5.8, 7.1, 8.0], "optB88-vdW": [-0.19, 0.8, 5.6, 6.9, 7.9], "RPBE": [-0.2, 0.76, 6.0, 7.2, 8.1], "bonds_at_the_saddle": "C–H 1.55 Å", "log10_prefactor": 13.9}, {"step": "C* + O* → CO*", "times": "3", "rev-vdW-DF2": [1.35, 1.9, -6.9, -3.4, -0.9], "r²SCAN+rVV10": [1.5, 2.06, -8.6, -4.8, -2.1], "optB88-vdW": [1.36, 1.9, -6.9, -3.4, -0.9], "RPBE": [1.21, 1.83, -6.2, -2.8, -0.4], "bonds_at_the_saddle": "C–O 1.81 Å", "log10_prefactor": 13.3}, {"step": "CO* → CO(g)", "times": "7", "rev-vdW-DF2": [2.23, 2.23, -7.3, -3.2, -0.4], "r²SCAN+rVV10": [2.42, 2.42, -9.3, -4.9, -1.8], "optB88-vdW": [2.12, 2.12, -6.1, -2.3, 0.4], "RPBE": [1.59, 1.59, -0.5, 2.4, 4.4], "log10_prefactor": 16.4}, {"step": "2 H* → H2*", "times": "5/2", "rev-vdW-DF2": [1.09, 1.13, 1.6, 3.8, 5.3], "r²SCAN+rVV10": [1.22, 1.23, 0.1, 2.6, 4.3], "optB88-vdW": [1.1, 1.15, 1.4, 3.6, 5.1], "RPBE": [1.1, 1.13, 1.5, 3.7, 5.2], "bonds_at_the_saddle": "H–H 1.11 Å", "log10_prefactor": 13.7}, {"step": "H2* → H2(g)", "times": "5/2", "rev-vdW-DF2": [0.44, 0.44, 10.3, 11.0, 11.5], "r²SCAN+rVV10": [0.57, 0.57, 8.9, 9.9, 10.5], "optB88-vdW": [0.41, 0.41, 10.6, 11.3, 11.8], "RPBE": [0.27, 0.27, 12.1, 12.5, 12.8], "log10_prefactor": 14.9}, {"step": "2 N* → N2*", "times": "1/2", "rev-vdW-DF2": [1.49, 1.7, -5.1, -2.0, 0.3], "r²SCAN+rVV10": [1.68, 1.91, -7.3, -3.8, -1.3], "optB88-vdW": [1.53, 1.74, -5.5, -2.3, 0.0], "RPBE": [1.61, 1.84, -6.6, -3.2, -0.8], "bonds_at_the_saddle": "N–N 1.72 Å", "log10_prefactor": 13.0}, {"step": "N2* → N2(g)", "times": "1/2", "rev-vdW-DF2": [1.91, 1.91, -3.3, 0.2, 2.6], "r²SCAN+rVV10": [2.03, 2.03, -4.6, -0.9, 1.7], "optB88-vdW": [1.79, 1.79, -2.1, 1.2, 3.5], "RPBE": [0.99, 0.99, 6.4, 8.2, 9.5], "log10_prefactor": 17.0}, {"step": "Mo* → Mo(s)", "reaction_energy_eV": {"rev-vdW-DF2": -0.52, "r²SCAN+rVV10": -0.58, "optB88-vdW": -0.5, "RPBE": -0.5}}]}, {"dose": "O2", "sum": "2 O2(g) → 4 O*", "steps": [{"step": "O2(g) → O2*", "times": "2", "rev-vdW-DF2": [-3.82, 0.0, 5.2, 5.1, 5.1], "r²SCAN+rVV10": [-3.92, 0.0, 5.2, 5.1, 5.1], "optB88-vdW": [-3.86, 0.0, 5.2, 5.1, 5.1], "RPBE": [-3.13, 0.0, 5.2, 5.1, 5.1]}, {"step": "O2* → 2 O*, with no saddle by assumption", "times": "2", "note": "Many starts of O2* fell apart as they relaxed on the learned potential PET-MAD, so the simulation lets it split and rejoin with no saddle, beside any path that has one. DFT didn't test that.", "reaction_energy_eV": {"rev-vdW-DF2": -4.68, "r²SCAN+rVV10": -4.94, "optB88-vdW": -4.68, "RPBE": -4.44}}]}]}, "competing_reactions": {"fastest_steps_of_each_reactant_and_ligand": {"MoCp(CO)2(NO)*": [{"step": "MoCp(CO)2(NO)* → MoCp(CO)2* + NO*", "note": "Its top isn't a converged saddle, but is held where a learned potential's was.", "rev-vdW-DF2": [-0.19, 0.59, 8.1, 9.1, 9.9], "r²SCAN+rVV10": [-0.25, 0.64, 7.5, 8.6, 9.5], "optB88-vdW": [-0.11, 0.6, 7.9, 9.0, 9.8], "RPBE": [-0.42, 0.5, 9.0, 9.9, 10.5], "log10_prefactor": 14.3}, {"step": "MoCp(CO)2(NO)* → MoCp(CO)(NO)* + CO*", "values": "as above"}, {"step": "MoCp(CO)2(NO)* → Mo(cyclo[CCHCHCHCH])(CO)2(NO)* + H*", "rev-vdW-DF2": [-0.55, 1.18, 2.0, 3.9, 5.2], "r²SCAN+rVV10": [-0.69, 1.33, 0.4, 2.5, 4.1], "optB88-vdW": [-0.39, 1.32, 0.5, 2.6, 4.2], "RPBE": [-0.39, 1.38, -0.1, 2.1, 3.7], "bonds_at_the_saddle": "C–H 1.51 Å", "log10_prefactor": 14.2}, {"step": "MoCp(CO)2(NO)* → MoCp(CO)2(NO)(g)", "rev-vdW-DF2": [6.31, 6.31, -46.7, -34.9, -26.6], "r²SCAN+rVV10": [7.08, 7.08, -54.8, -41.6, -32.3], "optB88-vdW": [6.07, 6.07, -44.1, -32.7, -24.8], "RPBE": [3.28, 3.28, -14.4, -8.2, -3.9], "log10_prefactor": 20.6}], "O2*": [{"step": "O2* → 2 O*", "note": "Its lowest proposed path had no saddle. Any further barrier is the height of a pose on that path over the lowest one.", "rev-vdW-DF2": [-4.68, 0.0, 13.0, 13.1, 13.1], "r²SCAN+rVV10": [-4.94, 0.0, 13.0, 13.1, 13.1], "optB88-vdW": [-4.68, 0.0, 13.0, 13.1, 13.1], "RPBE": [-4.44, 0.0, 13.0, 13.1, 13.1], "log10_prefactor": 13.1}, {"step": "O2* → O2(g)", "rev-vdW-DF2": [3.82, 3.82, -23.7, -16.7, -11.8], "r²SCAN+rVV10": [3.92, 3.92, -24.7, -17.6, -12.6], "optB88-vdW": [3.86, 3.86, -24.1, -17.1, -12.1], "RPBE": [3.13, 3.13, -16.4, -10.7, -6.7], "log10_prefactor": 16.9}], "(Cp)*": [{"step": "(Cp)* → cyclo[CCHCHCHCH]* + H*", "rev-vdW-DF2": [-0.28, 0.66, 6.9, 8.0, 8.7], "r²SCAN+rVV10": [-0.35, 0.7, 6.6, 7.7, 8.4], "optB88-vdW": [-0.29, 0.69, 6.7, 7.7, 8.5], "RPBE": [-0.28, 0.68, 6.7, 7.8, 8.6], "bonds_at_the_saddle": "C–H 1.63 Å", "log10_prefactor": 13.8}, {"step": "(Cp)* + O* → cyclo[CCHCHCHCH]* + OH*", "rev-vdW-DF2": [0.5, 1.18, 1.3, 3.3, 4.7], "r²SCAN+rVV10": [0.5, 1.25, 0.5, 2.7, 4.2], "optB88-vdW": [0.49, 1.21, 0.9, 3.0, 4.5], "RPBE": [0.38, 1.09, 2.3, 4.1, 5.4], "bonds_at_the_saddle": "C–H 1.55 Å, H–O 1.20 Å", "log10_prefactor": 13.7}], "CO*": [{"step": "CO* → C* + O*", "rev-vdW-DF2": [-1.35, 0.55, 7.0, 7.9, 8.6], "r²SCAN+rVV10": [-1.5, 0.56, 6.8, 7.8, 8.5], "optB88-vdW": [-1.36, 0.54, 7.1, 8.0, 8.7], "RPBE": [-1.21, 0.62, 6.2, 7.3, 8.1], "bonds_at_the_saddle": "C–O 1.81 Å", "log10_prefactor": 12.8}, {"step": "CO* → CO(g)", "values": "as above"}], "NO*": [{"step": "NO* → N* + O*", "values": "as above"}, {"step": "NO* → NO(g)", "rev-vdW-DF2": [3.62, 3.62, -21.2, -14.6, -9.9], "r²SCAN+rVV10": [3.75, 3.75, -22.6, -15.7, -10.9], "optB88-vdW": [3.57, 3.57, -20.7, -14.1, -9.6], "RPBE": [2.92, 2.92, -13.7, -8.4, -4.7], "log10_prefactor": 17.3}]}, "the_precursor_alone": {"about": "One dose and purge of the precursor on the clean face at 400 °C, in rev-vdW-DF2's simulation.", "gases_given_off_less_taken_up_per_nm2": {"CO(g)": 8.9, "H2(g)": 7.2, "MoCp(CO)2(NO)(g)": -3.0, "N2(g)": 1.1, "HCN(g)": 0.86}, "left_on_each_nm2": {"C2*": 4.2, "C*": 3.1, "O*": 0.2}, "one_of_its_routes": "MoCp(CO)2(NO)(g) → Mo(s) + 3 CO(g) + 5/2 H2(g) + 1/2 N2(g) + 2 C2*", "steps": [{"step": "MoCp(CO)2(NO)(g) → MoCp(CO)2(NO)*", "values": "as above"}, {"step": "MoCp(CO)2(NO)* → MoCp(CO)(NO)* + CO*", "values": "as above"}, {"step": "MoCp(CO)(NO)* → MoCp(CO)* + NO*", "values": "as above"}, {"step": "MoCp(CO)* → Mo(Cp)* + CO*", "values": "as above"}, {"step": "Mo(Cp)* → Mo(cyclo[CCHCHCHCH])* + H*", "values": "as above"}, {"step": "Mo(cyclo[CCHCHCHCH])* → Mo* + cyclo[CCHCHCHCH]*", "values": "as above"}, {"step": "cyclo[CCHCHCHCH]* → CHCHCHCHC*", "values": "as above"}, {"step": "CHCHCHCHC* → CHCHC* + C2H2*", "values": "as above"}, {"step": "CHCHC* → CHC* + CH*", "values": "as above"}, {"step": "C2H2* → CHC* + H*", "values": "as above"}, {"step": "CHC* → C2* + H*", "times": "2", "values": "as above"}, {"step": "NO* → N* + O*", "values": "as above"}, {"step": "CH* → C* + H*", "values": "as above"}, {"step": "C* + O* → CO*", "values": "as above"}, {"step": "CO* → CO(g)", "times": "3", "values": "as above"}, {"step": "2 H* → H2*", "times": "5/2", "values": "as above"}, {"step": "H2* → H2(g)", "times": "5/2", "values": "as above"}, {"step": "2 N* → N2*", "times": "1/2", "values": "as above"}, {"step": "N2* → N2(g)", "times": "1/2", "values": "as above"}, {"step": "Mo* → Mo(s)", "values": "as above"}]}, "by_thermodynamics": {"about": "Each reactant's most favourable overall reaction by itself or with the film, whatever its rate, among the calculated solids and this network's gases, by rev-vdW-DF2's free energy at 300 °C.", "MoCp(CO)2(NO)": {"reaction": "33/2 Mo(s) + MoCp(CO)2(NO)(g) → 7 Mo2C(s) + Mo2N(s) + 3/2 MoO2(s) + 5/2 H2(g)", "electronic energy, and free energy at 200, 300 and 400 °C with each gas at 1 bar, in eV": {"rev-vdW-DF2": [-10.91, -11.78, -11.79, -11.84], "r²SCAN+rVV10": [-10.81, -11.68, -11.7, -11.74], "optB88-vdW": [-10.86, -11.73, -11.75, -11.79], "RPBE": [-6.62, -7.49, -7.5, -7.54]}, "agreement": "The functionals agree on the sign at 300 °C, where they differ by up to 4.29 eV, or 40% of its mean size."}, "O2": {"reaction": "Mo(s) + O2(g) → MoO2(s)", "electronic energy, and free energy at 200, 300 and 400 °C with each gas at 1 bar, in eV": {"rev-vdW-DF2": [-6.27, -5.32, -5.13, -4.94], "r²SCAN+rVV10": [-6.48, -5.53, -5.34, -5.15], "optB88-vdW": [-6.56, -5.61, -5.42, -5.23], "RPBE": [-5.19, -4.23, -4.04, -3.86]}, "agreement": "The functionals agree on the sign at 300 °C, where they differ by up to 1.38 eV, or 28% of its mean size."}}, "decomposition_in_the_gas": {"method": "Single points in Gaussian bases in our DFT code, on PBE0-D3(BJ) structures, for the single steps that a search with the learned potential OrbMol-v2 found likeliest. Saddles have transition-state theory's rates, and bonds that break without one a ceiling, from rejoining at every collision. The rates are for 10 Pa of the vapour in 100 Pa of N2, and are forward ones alone, so less is lost where the products rejoin. Surfaces, chains and routes of several steps aren't counted, and can be far faster. Against 5 measured rates of silanes' and aluminium alkyls' eliminations at high pressure, the rates were off by a mean factor of 18.1 in ωB97M-V, 19.8 in PBE0-D3(BJ) and 86.0 in r²SCAN-D4. As free-energy barriers, in ωB97M-V, 8 differences between them of over 0.2 eV (0.68 on average) were 29% off, and 100% had the right sign. So ωB97M-V missed our pass mark (tenfold, with differences under 50% off and 85% right in sign). No transition metal's rate was checked, nor the slowing at low pressure. These rates aren't in the simulation.", "MoCp(CO)2(NO)": {"fastest_at_400_°C": "MoCp(CO)2(NO) → MoCp(CO)(NO) + CO", "log10 of a ceiling on the calculated channels' forward rate per second at 200, 300 and 400 °C": {"ωB97M-V": [-3.8, 0.0, 2.7], "PBE0-D3(BJ)": [-7.1, -2.7, 0.4], "r²SCAN-D4": [-8.1, -3.5, -0.3], "ωB97M(2)": [-5.1, -1.0, 1.8], "CCSD(T)": [-4.5, -0.5, 2.2]}}, "O2": {"fastest_at_400_°C": "O2 → 2 O", "log10 of a ceiling on the calculated channels' forward rate per second at 200, 300 and 400 °C": {"ωB97M-V": [-48.3, -38.7, -32.0], "PBE0-D3(BJ)": [-49.1, -39.4, -32.5], "r²SCAN-D4": [-51.4, -41.2, -34.1], "ωB97M(2)": [-47.9, -38.4, -31.7], "CCSD(T)": [-45.8, -36.6, -30.2]}}}}, "simulated_growth": {"about": "Simulated every 25 °C. Growth is the metal's atoms a nm² in the last cycle, and counts from 0.15. It's unlimited, as in chemical vapour deposition, if it's over 30 or if a dose of the precursor by itself still deposits over a quarter as much after 200 to 1,900 s of it, on the shared steps, which lack any traps or routes that this cycle's add. That deposit may then still be changing, by tenfold or more. What one reactant deposits otherwise is named at about that share, and etching is a net loss of the metal. Such rates assume an endless supply of gas. Self-limited growth needn't be saturated, since the cycle may clear the residues that stop a reactant by itself. A window is where growth is self-limited, the metal's share of the deposit is within 9 at.% of the film's, the precursor doesn't go on depositing with its residues, and no foreign solid is named. One is named only if it's favoured at the end of every dose (in unlimited growth, of the precursor's), among the elements and the incomplete set of compounds, nearly all binary, that were calculated. The face also has to hold over one atom a nm² of each of its foreign elements, even if only in whole ligands, so a solid may be favoured within a window too. Of several, the one that gains most for each of its atoms is named, though another may be more stable. All four functionals put every checked deposition from a halide, a carbonyl or RuO4 too far uphill, by about half of its enthalpy's mean size, so a lack of growth, or etching, may be false even where they agree.", "doubt": "With O2 or O3 alone, all 12 checked published processes of Co, Cu, Ni and W gave oxides, which can't grow in these cycles, so the growth of metallic Mo is probably false. In the model all sites are alike, and each fragment and top has the best place that was found, so on this face every site can act as the step's edge, and the terraces have no paths of their own. The precursor's carbon has no sink in the model's main runs, so any that stays shuts the face, and limits the growth by assumption. A lack of deposition by the precursor alone, or a window's upper end, is therefore no sign that it's stable. In the other limit, if its carbon can also become graphite with no barrier, which may be too easy, the precursor alone first goes on depositing at 525 °C in rev-vdW-DF2. Only bare C atoms and chains become graphite, so any other fragments can jam the face, and delay that by over 100 K. MoO3 leaves as fast as its vapour pressure in the model allows at 300 to 375 °C in RPBE. That rate is an upper bound, and the pressure can be several powers of ten off, so any etching, onset or end of growth there is unsure. At 250 °C in optB88-vdW, where no growth is given, Mo starts to deposit within 200 more cycles, though perhaps not as the pure film. A functional was run so long at one temperature at most, so growth may start late at others too. At 200 °C in rev-vdW-DF2; 275 °C in optB88-vdW the cycles don't settle, but swing, and their mean is given. Such swings need the model's uniform layer, and may not be real. Near or below the simulated amounts of C*, N* and O*, DFT's layers rebuild the face or react, so their saturation is unsure, and a real face may go on reacting. Whether rev-vdW-DF2 has a window rests on which adsorbates are assumed to crowd each other.", "rev-vdW-DF2": {"outcomes": {"50 to 175 °C": "no growth of Mo, with solid MoO2 favoured", "200 to 275 °C": "self-limited growth, with solid MoO2 favoured", "300 to 650 °C": "self-limited growth"}, "°C": [100, 150, 200, 250, 300, 350, 400], "Mo in a cycle": [0, 0, 0.22, 1.6, 4.7, 5.0, 4.8], "Mo from the precursor alone, with no sink for its carbon": [0.0052, 0, 0, 0.0078, 0.018, 0, 0], "Mo from the precursor alone, if its residues can form solids, and its carbon graphite, with no barrier": [0.0062, 0.0081, 0.023, 0, 0, 0, 0], "earlier_cycles_that_did_grow_where_the_last_doesn't,_if_ten_or_more": {"150 °C": 10, "175 °C": 14}, "where_the_layer_swings_from_cycle_to_cycle_so_that_the_last_ones'_mean_is_given": "200 °C", "C left in broken ligands by its first dose": [5.2, 10, 9.6, 9.4, 9.2, 10, 12], "at_175_°C_where_the_cycles_give_no_growth": {"left_on_each_nm2": {"O*": 22, "N*": 13, "H*": 1.6, "NO*": 0.29}, "most_limiting_step": "2 N* → N2*, in the dose and purge of MoCp(CO)2(NO). Its barrier on the bare face is 1.70 eV. Made ten times faster both ways, it raises the growth a few cycles later from 0.073 to 0.41, the most of 19 tried that pile up no residue. Over the last 20 of 200 more cycles the mean growth is 0.42 with that haste, and 0.073 without."}}, "r²SCAN+rVV10": {"outcomes": {"50 to 200 °C": "no growth of Mo, with solid MoO2 favoured", "225 to 350 °C": "self-limited growth, with solid MoO2 favoured", "375 to 650 °C": "self-limited growth"}, "°C": [100, 150, 200, 250, 300, 350, 400], "Mo in a cycle": [0, 0.01, 0.017, 0.55, 3.4, 5.6, 6.0], "Mo from the precursor alone, with no sink for its carbon": [0, 0.021, 0, 0, 0, 0.018, 0], "Mo from the precursor alone, if its residues can form solids, and its carbon graphite, with no barrier": [0, 0.028, 0.01, 0.026, 0.014, 0.011, 0.016], "earlier_cycles_that_did_grow_where_the_last_doesn't,_if_ten_or_more": {"175 °C": 10, "200 °C": 20}, "C left in broken ligands by its first dose": [5.7, 7.0, 10, 9.6, 9.5, 9.8, 10], "at_200_°C_where_the_cycles_give_no_growth": {"left_on_each_nm2": {"O*": 22, "N*": 9.6, "H*": 4.8, "NO*": 2.1}, "most_limiting_step": "The face is still slowly filling with C and O, of which the doses remove less than they bring."}}, "optB88-vdW": {"outcomes": {"50 to 250 °C": "no growth of Mo, with solid MoO2 favoured", "275 to 300 °C": "self-limited growth, with solid MoO2 favoured", "325 to 650 °C": "self-limited growth"}, "°C": [100, 150, 200, 250, 300, 350, 400], "Mo in a cycle": [0, 0, 0.077, 0.01, 4.8, 5.2, 5.0], "Mo from the precursor alone, with no sink for its carbon": [0.013, 0, 0, 0.0066, 0.013, 0, 0], "Mo from the precursor alone, if its residues can form solids, and its carbon graphite, with no barrier": [0.015, 0, 0, 0.021, 0.0089, 0.035, 0.03], "earlier_cycles_that_did_grow_where_the_last_doesn't,_if_ten_or_more": {"200 °C": 14}, "where_the_layer_swings_from_cycle_to_cycle_so_that_the_last_ones'_mean_is_given": "275 °C", "C left in broken ligands by its first dose": [5.7, 10, 9.4, 9.4, 8.9, 9.7, 11], "at_250_°C_where_the_cycles_give_no_growth": {"left_on_each_nm2": {"O*": 20, "NO*": 3.6, "MoO(Cp)*": 1.3, "N*": 0.87}, "Mo in a cycle, as the mean of the last 20 of 200 more": 0.38, "most_limiting_step": "None was confirmed. Making 2 O* → O2* ten times faster both ways raises the growth a few cycles later from 0.012 to 0.026, the most of 3 tried that pile up no residue, but that gain fades. Over the last 20 of 200 more cycles the mean growth is 0.0069 with that haste, and 0.38 without. No other step was followed so long."}}, "RPBE": {"outcomes": {"50 to 225 °C": "no growth of Mo, with solid Mo4O11 favoured", "250 to 300 °C": "self-limited growth, with solid Mo4O11 favoured", "325 to 650 °C": "self-limited growth"}, "°C": [100, 150, 200, 250, 300, 350, 400], "Mo in a cycle": [0.012, 0, 0.013, 0.21, 1.4, 0.58, 1.2], "Mo from the precursor alone, with no sink for its carbon": [0, 0, 0, 0, 0.016, 0, 0], "Mo from the precursor alone, if its residues can form solids, and its carbon graphite, with no barrier": [0, 0, 0, 0, 0.027, 0.025, 0.63], "still_changing_in_the_last_cycle": "275 °C", "earlier_cycles_that_did_grow_where_the_last_doesn't,_if_ten_or_more": {"125 °C": 10, "150 °C": 10, "175 °C": 10, "200 °C": 10, "225 °C": 10}, "C left in broken ligands by its first dose": [1.1, 2.2, 3.0, 3.6, 4.1, 6.4, 8.0], "at_225_°C_where_the_cycles_give_no_growth": {"left_on_each_nm2": {"N*": 7.9, "MoO3*": 3.7, "O*": 1.9, "NO*": 0.28}, "most_limiting_step": "2 N* → N2*, in the dose and purge of MoCp(CO)2(NO). Its barrier on the bare face is 1.84 eV. Made ten times faster both ways, it raises the growth a few cycles later from 0.061 to 0.26, the most of 41 tried that pile up no residue. Over the last 20 of 200 more cycles the mean growth is 0.23 with that haste, and 0.06 without."}}, "rev-vdW-DF2, if every adsorbate crowds every other": {"50 to 75 °C": "no growth of Mo, with solid MoO2 favoured", "100 to 200 °C": "no growth of Mo, with solid C favoured", "225 °C": "no growth of Mo, with solid MoO2 favoured", "250 °C": "no growth of Mo, with solid C favoured", "275 to 350 °C": "no growth of Mo, with solid MoO2 favoured", "375 °C": "no growth of Mo, with solid MoO2 favoured; the precursor by itself deposits more if its residues can form MoC", "400 °C": "self-limited growth, with solid C favoured", "425 to 650 °C": "no growth of Mo, with solid MoO2 favoured; the precursor by itself deposits more if its residues can form MoC"}}, "one_simulated_cycle": {"about": "Cycle 5 of rev-vdW-DF2's simulation at 350 °C, on each nm². Only the largest amounts are given.", "doses": [{"dose": "MoCp(CO)2(NO)", "gases_given_off_less_taken_up": {"CO(g)": 17, "H2(g)": 12, "MoCp(CO)2(NO)(g)": -5.0, "CO2(g)": 3.1, "HCN(g)": 1.8, "N2(g)": 1.6, "CpH(g)": 0.006}, "left_after_its_purge": {"O*": 13, "C2*": 5.6, "C*": 1.6, "MoO2*": 0.23, "N*": 0.18}}, {"dose": "O2", "gases_given_off_less_taken_up": {"O2(g)": -17, "CO2(g)": 12, "CO(g)": 0.98}, "left_after_its_purge": {"O*": 21, "MoO3*": 0.23, "N*": 0.21}}]}, "simulated_window_up_to_400_°C": {"rev-vdW-DF2": "300 to 400 °C", "r²SCAN+rVV10": "375 to 400 °C", "optB88-vdW": "325 to 400 °C", "RPBE": "325 to 400 °C", "agreement": "All have one, and share 375 to 400 °C.", "rev-vdW-DF2, if every adsorbate crowds every other": "none", "what the precursor's own deposition leaves of each window if its carbon can also become graphite with no barrier": {"rev-vdW-DF2": "300 to 400 °C", "r²SCAN+rVV10": "375 to 400 °C", "optB88-vdW": "325 to 400 °C", "RPBE": "325 to 375 °C"}, "caveat": "Within rev-vdW-DF2's window, a long dose of the precursor by itself favours solid C. It might go on decomposing on that solid, which the model can't show, so a real window may end far lower.", "solids_within_a_cycle": "At 350 °C rev-vdW-DF2 favours solid C after MoCp(CO)2(NO), by 0.80 eV an atom; and MoO2 after O2, by 1.55 eV an atom. The model keeps such atoms on top, for another dose to remove, so a real film may be less pure, or that solid.", "self-limited growth, without the window's other conditions": {"rev-vdW-DF2": "200 to 400 °C", "r²SCAN+rVV10": "225 to 400 °C", "optB88-vdW": "275 to 400 °C", "RPBE": "250 to 400 °C"}}}